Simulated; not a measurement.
{"formula": "CsEu(SeO4)2", "space_group": "R-3", "property": "Mössbauer parameters", "of": {"nucleus": "151Eu"}, "method": {"name": "r²SCAN", "program": "dft", "known_error": "In our tests its isomer shifts missed 26 measured ones by 1.3 mm/s on average, of a range of 14."}, "notes": ["The parameters are for atoms at rest. Velocities are for the γ ray of 21.54 keV. The coupling is eQVzz, for the ground level's tabulated quadrupole moment Q of +903 mb (Stone, IAEA, INDC(NDS)-0833, 2021).", "The isomer shift is against EuF₃, from the density at the nucleus by a straight line that is fitted to the measured shifts of 26 sites. It spreads the shifts of Eu(II) about half as widely again as they are measured. For Eu(III) it has held only in oxides and a fluoride. Beside Cl and Br, r²SCAN left that ion partly divalent, and its shift 4 mm/s too low. We haven't compared this nucleus's calculated couplings with measured ones.", "Spin–orbit coupling is left out, which can move the gradients at and beside Eu. In our tests it moved some heavy elements' by next to nothing, and Bi's in Bi₂Se₃ by over half.", "The gradients are those of the magnetic state, whose order, uneven filling of the orbitals or slight distortion can give a site a gradient or an asymmetry that the structure's symmetry forbids.", "The line was fitted to shifts from −13.6 to +0.8 mm/s, so one outside that range may be further off.", "The remaining notes are on the crystal's structure and ground state.", "r²SCAN puts Eu's filled 4f levels too high, which narrows the gap of a compound of divalent Eu or closes it, and its volume can be 5% too small. It also binds trivalent Eu too weakly, by about 0.6 eV for each Eu atom beyond its usual error, in our test against measurement.", "Beside the open 4f shell of trivalent Ce, Eu or Yb, the gap in r²SCAN usually opens at the 4f levels, and was 4 to 8 times too narrow in our tests on five oxides.", "r²SCAN can choose the wrong magnetic order, or give one to a crystal that really has none."], "caution": "The crystal's structure or ground state is in some doubt; see the notes after the results.", "values": {"sites": {"Eu": {"isomer_shift_mm_per_s": 1.3, "quadrupole_coupling_mm_per_s": null}}}, "structure": {"cell": {"a": 5.451, "c": 26.057}, "sites": [["Cs", "3a", 0, 0, 0], ["Eu", "3b", 0, 0, 0.5], ["Se", "6c", 0, 0, 0.2406], ["O", "6c", 0, 0, 0.3026], ["O", "18f", 0.0226, 0.2952, 0.2186]], "relaxed_in": "r²SCAN", "starting_structure": "a guess, made by putting other elements into another crystal's structure, and relaxing or resizing it with learned potentials"}, "ground_state": {"method": "r²SCAN", "program": "dft", "energy_above_hull_meV_per_atom": 0, "magnetic_order": "ferromagnetic", "kind_of_order_is_decided_in_this_method": false}, "notes_on_the_results": {"notes": ["At Eu the calculation gives a quadrupole coupling eQVzz of −3.51 mm/s, from Vzz = −2.80 along c and η = 0, with Vzz in 10²¹ V/m².", "No quadrupole coupling is given as a value, since the f shell isn't half full, and this calculation can't be relied on for which of its orbitals are filled.", "No hyperfine field is given, since in our tests at Eu and Gd its contact part was 3 to 8 times the whole measured field.", "The remaining notes are on the crystal's structure and ground state.", "Its Eu has a moment of about 6 μB, which marks it as trivalent, or nearly so. The real trivalent ion has no moment in its ground state, since its orbital moment, which is left out here, cancels its spin. r²SCAN also puts its one empty majority-spin 4f level at or just above the Fermi level, which closes any real gap or makes it far too narrow.", "The magnetic order is undecided, since the lowest states are too close to rank with confidence."]}, "run_times": {"this_property": ["r²SCAN single point with electric field gradients (12 atoms, 196 k-points, spin-polarised): 11 s on 16 vCPUs (AMD EPYC)."]}}